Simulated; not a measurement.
{"formula": "Rb3Ce3NpS8", "space_group": "R-3m", "property": "relaxed structure and formation energy", "method": {"name": "r²SCAN+rVV10", "program": "dft", "known_error": "On compounds of Pa to Cm in our tests, with or without rVV10, it missed over 50 measured formation enthalpies by 0.07 to 0.08 eV per atom and 147 volumes by 2.2% on average. Its competing phases and elements may have used any of our builds. Put on one zero, their energies agreed within 0.13 meV per atom in nine of ten, but about one magnetic run in fifty ended in another state."}, "notes": ["A learned potential took the relaxation's first steps, and DFT finished it. No distortion of lower symmetry was looked for, except any that an order of spins or orbitals brings, so the crystal may be unstable against one.", "The values with spin–orbit coupling rest on a further run, with no atom moved and the spins started along c. All the others leave it out. With Pa to Cm we haven't tested the coupling's effect on the formation energy against measurement, and it can differ much between functionals and between programs.", "The hull is built from a list of measured and predicted phases of these elements, in the same method. Most of those were relaxed by a learned potential and then loosely by DFT, which in a few left the potential's cell as it was.", "In our tests the cohesive energies of Th to Cm missed by up to 1 eV per atom.", "A label such as S1 counts that element's sites, in the structure's order.", "The formation energy is relative to bcc Rb, fcc Ce, α-Np and orthorhombic S₈.", "Our list of phases has no other structure of this formula, so none was compared.", "r²SCAN leaves the 4f electron of trivalent Ce at the Fermi level, which can make an insulator a metal. A partly filled 4f shell has several states in r²SCAN, and a calculation can end in one that is up to 0.1 eV per atom above the lowest.", "A partly filled 5f shell has several states in r²SCAN, and a calculation can end in one that is up to 0.1 eV per atom above the lowest, with another gap and another ranking of the magnetic orders.", "The moments on neptunium are the spins alone, without the orbital moment, which opposes the spin and is usually as large or larger. The real moments on neptunium, and their order, may be quite different, or they may vanish.", "Neptunium has no stable isotope, so this crystal is radioactive.", "r²SCAN+rVV10 can choose the wrong magnetic order, or give one to a crystal that really has none.", "The moment on Ce is the spin alone, without the orbital moment, which opposes the spin and is usually larger."], "caution": "Some of these results are doubtful; see the notes after them.", "values": {"formation_energy_eV_per_atom": -2.064, "energy_above_hull_meV_per_atom": 18, "cohesive_energy_eV_per_atom": 5.07, "band_gap_eV": 0.16, "gap_is_direct": true, "least_direct_gap_eV": 0.16, "density_g_per_cm3": 4.18, "volume_Å3_per_atom": 31.01, "magnetic_order": "ferromagnetic", "kind_of_order_is_decided_in_this_method": false, "net_moment_μB_per_formula_unit": 6.0, "formation_energy_with_spin_orbit_eV_per_atom": -2.061, "band_gap_with_spin_orbit_eV": 0.12, "dimensions_of_bonding": 3, "is_polar": false, "nearest_neighbours_Å": {"Np–S": 2.73, "Ce–S": 2.85, "Rb–S": 3.35}, "neighbours": {"Rb": "6 S (2 at 3.35 and 4 at 3.36 Å) [RbS₆ octahedron, angles 73 to 107°]", "Ce": "6 S (2 at 2.85 and 4 at 2.87 Å) [CeS₆ octahedron, angles 81 to 99°]", "Np": "6 S at 2.73 Å [NpS₆ octahedron, angles 86 to 94°]", "S1": "3 Ce at 2.85 Å and 3 Rb at 3.35 Å", "S2": "1 Np at 2.73 Å, 2 Ce at 2.87 Å and 2 Rb at 3.36 Å"}, "lowest_mixture_of_other_formulas": [{"formula": "RbCeS2", "space_group": "R-3m", "share_of_atoms": 0.533, "formation_energy_eV_per_atom": -2.128, "structure_is_from": "the Materials Project"}, {"formula": "Ce2NpS5", "space_group": "Pnma", "share_of_atoms": 0.267, "formation_energy_eV_per_atom": -2.255, "structure_is_by_analogy": true}, {"formula": "Rb2NpS3", "space_group": "C2/m", "share_of_atoms": 0.2, "formation_energy_eV_per_atom": -1.73, "structure_is_from": "Alexandria"}], "energy_above_that_mixture_meV_per_atom": 18}, "structure": {"cell": {"a": 8.361, "c": 23.046}, "sites": [["Rb", "9d", 0.5, 0, 0.5], ["Ce", "9e", 0.5, 0, 0], ["Np", "3a", 0, 0, 0], ["S", "6c", 0, 0, 0.2674], ["S", "18h", 0.1593, 0.8407, 0.0632]], "relaxed_in": "r²SCAN+rVV10", "before_relaxation": {"source": "a calculated one from the Alexandria database", "space_group": "R-3m", "cell": {"a": 8.336, "c": 23.338}, "sites": [["Rb", "9d", 0.5, 0, 0.5], ["Ce", "9e", 0.5, 0, 0], ["Np", "3a", 0, 0, 0], ["S", "6c", 0, 0, 0.2685], ["S", "18h", 0.1632, 0.8368, 0.0619]]}}, "notes_on_the_results": {"notes": ["Opposed spins lay about as low or lower in the rougher runs, and that order may not have been relaxed in the structure by which parallel spins then gained, so the kind of order isn't decided.", "Through its 6 S, Ce shares edges with 4 Ce and 2 Np. Through its 6 S, Np shares edges with 6 Ce. That count leaves out Rb.", "The band gap is direct, at the zone-boundary point k = (0, 0.5, 1). Both edges of the gap belong to the majority spin. r²SCAN puts the filled 5f levels of neptunium too high and the empty ones too low, so the real gap may be much wider than r²SCAN's. Here k is in the reciprocal axes of the conventional cell.", "Spin–orbit coupling changes the gap by at most a third, and on average narrows the direct gaps by under a third of the least one, so the bands are taken not to be inverted by it.", "A run with spin–orbit coupling can settle in several states, so it was started both afresh and from the saved density of a run without the coupling. The start from the density gives the values with the coupling, since it ended 29 meV per Ce or Np atom below the fresh start, which had a gap of 0.07 eV. These starts can't rule out a still lower state. Each run that read the density was on the DFT code, and its time includes a repeat of the run that saved it."]}, "run_times": {"relaxation_and_ground_state": ["The learned potential PET-OMat, first guess at the structure, which DFT may not use (15 atoms): 12 s on 4 vCPUs (AMD EPYC).", "r²SCAN+rVV10 single point, 2 runs (15 atoms, spin-polarised): 1.9 min (50 k-points, light settings) and 3.7 min (25 k-points) on 4 vCPUs (Intel Xeon).", "r²SCAN+rVV10 single point, 22 runs (spin-polarised): from 44 s (15 atoms, 100 k-points, light settings) to 36 min (30 atoms, 128 k-points) on 16 vCPUs, summing to 2.6 h.", "r²SCAN+rVV10 single point, 3 runs (60 atoms, spin-polarised): from 76 min (64 k-points, light settings) to 4.9 h (64 k-points) on 32 vCPUs (Intel Xeon), summing to 9.6 h.", "r²SCAN+rVV10 relaxation, 5 runs (spin-polarised): from 4.3 min (15 atoms, 48 k-points, 2 steps) to 22 min (30 atoms, 128 k-points, 6 steps) on 16 vCPUs (Intel Xeon), summing to 48 min.", "r²SCAN+rVV10 relaxation, 4 runs (spin-polarised): from 18 min (15 atoms, 84 k-points, 4 steps) to 4.7 h (60 atoms, 25 k-points, 8 steps) on 32 vCPUs (Intel Xeon), summing to 5.7 h.", "r²SCAN+rVV10 single point, with its SCF unconverged, 3 runs (spin-polarised): from 3.5 min (15 atoms, 100 k-points, light settings) to 52 min (60 atoms, 64 k-points) on 16 vCPUs (Intel Xeon), summing to 87 min.", "r²SCAN+rVV10 relaxation, with its SCF unconverged, 6 runs (spin-polarised): from 3.5 min (15 atoms, 108 k-points) to 34 min (60 atoms, 25 k-points) on 16 vCPUs (Intel Xeon), summing to 82 min.", "r²SCAN+rVV10 relaxation, unfinished (60 atoms, 25 k-points, spin-polarised): 5.0 h on 32 vCPUs (Intel Xeon).", "r²SCAN+rVV10 single point with band energies, 3 runs (15 atoms, spin-polarised): from 1.9 min (3×3×3 k-mesh, bands at 10 k-points) to 6.0 min (256 k-points, bands at 108 k-points) on 16 vCPUs (Intel Xeon), summing to 14 min.", "r²SCAN+rVV10+SOC single point with band energies, 2 runs (15 atoms, 3×3×3 k-mesh): 8.9 min (bands at 10 k-points) and 36 min (with a search for the band edges over many further k-points) on 16 vCPUs (Intel Xeon).", "r²SCAN+rVV10+SOC single point with band energies, 2 runs (15 atoms, 3×3×3 k-mesh): 17 min (bands at 10 k-points) and 2.0 h (with a search for the band edges over many further k-points) on 4 vCPUs (Intel Xeon).", "Together these used 774 vCPU-hours."]}}